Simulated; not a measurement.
{"formula": "NaPuSiS4", "space_group": "P-1", "property": "magnetic ground state among collinear orders", "method": {"name": "r²SCAN", "program": "dft", "known_error": "On compounds of Ce, Yb and the actinides in our tests, it told rightly whether a magnet has a net moment or is an antiferromagnet in 29 of 41, and gave moments to 30 of 43 that have no magnetic order."}, "notes": ["The moments are spins alone, and a site's is that within a sphere whose radius is about 0.4 of its atom's shortest bond.", "The values with spin–orbit coupling rest on a further run, with no atom moved and the spins started along c. All the others leave it out. A small change in an actinide's spin doesn't show that the coupling matters little.", "A partly filled 5f shell has several states in r²SCAN, and a calculation can end in one that is up to 0.1 eV per atom above the lowest, with another gap and another ranking of the magnetic orders. An order of the 5f electrons can distort a crystal far more here than it really does: in our tests it strained a cubic one by 3.5%.", "The moments on plutonium are the spins alone, without the orbital moment, which opposes the spin and is usually as large or larger. The real moments on plutonium, and their order, may be quite different, or they may vanish. With five 5f electrons plutonium's real moment is about 1 μB at most, and with six it is zero, so a larger spin here doesn't mean a larger real moment.", "r²SCAN puts the filled 5f levels of plutonium too high and the empty ones too low, so the real gap may be much wider than r²SCAN's.", "With spin–orbit coupling a gap in r²SCAN is usually too narrow, so it needn't be nearer the real one than the gap without."], "caution": "Some of these results are doubtful; see the notes after them.", "values": {"magnetic_order": "ferromagnetic", "kind_of_order_is_decided_in_this_method": false, "net_moment_μB_per_formula_unit": 5.0, "magnetisation_T": 0.35, "site_moments_μB": {"Pu": 4.75}, "with_spin_orbit": {"sizes_of_spin_moments_μB": {"Pu": 4.57}, "net_spin_moment_μB_per_formula_unit": 4.85}, "without_it_on_the_same_k_points": {"sizes_of_spin_moments_μB": {"Pu": 4.75}, "net_spin_moment_μB_per_formula_unit": 5.0}, "list_of_orders": [{"order": "parallel spins", "energy_meV_per_magnetic_atom": 0}, {"order": "spins opposed in none of the Pu–Pu pairs at 4.16 Å, none at 4.57 Å, none at 4.64 Å and all at 7.48 Å", "energy_meV_per_magnetic_atom": 0.2}, {"order": "spins opposed in none of the Pu–Pu pairs at 4.16 Å, all at 4.57 Å, none at 4.64 Å and none at 7.48 Å", "energy_meV_per_magnetic_atom": 2.1}, {"order": "spins opposed in none of the Pu–Pu pairs at 4.16 Å, all at 4.57 Å, all at 4.64 Å and none at 7.48 Å", "energy_meV_per_magnetic_atom": 3.2}, {"order": "spins opposed in all of the Pu–Pu pairs at 4.16 Å, none at 4.57 Å, none at 4.64 Å and none at 7.48 Å", "energy_meV_per_magnetic_atom": 4.8}]}, "structure": {"cell": {"a": 6.508, "b": 6.747, "c": 7.936, "alpha": 87.45, "beta": 72.05, "gamma": 84.84}, "sites": [["Na", "2i", 0.2314, 0.1984, 0.0582], ["Pu", "2i", 0.2719, 0.2907, 0.55], ["Si", "2i", 0.2747, 0.7562, 0.3086], ["S", "2i", 0.0694, 0.7916, 0.1496], ["S", "2i", 0.0901, 0.7149, 0.5799], ["S", "2i", 0.4755, 0.996, 0.2778], ["S", "2i", 0.4923, 0.4921, 0.7556]], "relaxed_in": "r²SCAN", "starting_structure": "a calculated one from the Alexandria database"}, "ground_state": {"method": "r²SCAN", "program": "dft", "energy_above_hull_meV_per_atom": 0}, "notes_on_the_results": {"notes": ["By their coarse meshes of k-points, the list's energies can be several meV off.", "The crystal's relaxation began in space group P2_1/m with 14 atoms in the primitive cell, and didn't keep that symmetry.", "One compound that might be among its lowest competing phases, Pu₄Si₃S₁₂ (structure by analogy, space group R3c, with 38 atoms in its primitive cell), went uncalculated, so the energy above the hull may be too low.", "The magnetic order is undecided, since the lowest states are too close to rank with confidence. One of them has opposed spins and no net moment, and the values are for another.", "This is the lowest state found from 25 collinear starts. The list's distances and energies, per Pu, are from rougher runs with fewer k-points, on one structure close to the final one. The list leaves out further states, from +4.9 up.", "The states in the list of orders may have different fillings of the f orbitals, and much of their differences in energy may not be a coupling of the spins.", "Parallel spins gain 110 meV per Pu by a distortion that changes the crystal's symmetry, to which an opposed order led. Much of that gain may come from another filling of the f orbitals, and not from the atoms' moves."]}}